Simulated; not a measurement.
{"series": "the reactions of one O vacancy (at O109, a vacancy of O) in a stack of amorphous Al₂O₃ on amorphous InGaZnO₄, by the reagent", "what_changes": "the reagent", "about": "These values are gathered from the members' own records, and the series may have further members that aren't given here. A pair of members is compared in the methods that have both. The methods disagree on it if two put it in opposite orders, each by more than any stated margin, and it's otherwise too close to tell if one is within that margin. Signs are counted likewise. A percentage is null where the mean size is within the margin. Agreement between methods doesn't show that they're right.", "quantities": [{"quantity": "the barrier from the start, in eV", "methods_and_checks": [{"for": ["H that leaves", "a proton that strips its H"], "about": "Plane-wave PAW DFT, with waves that fade out about a cutoff of 510 eV and end at 561, the one k-point (¼, ¼, ¼) and 0.01 eV of Gaussian smearing. A learned potential proposed each route, and r²SCAN and HSE06 each relaxed its ends and its elastic band, unless a member's note says otherwise. The other hybrids are single points on HSE06's path, and the other functionals on r²SCAN's. Each member has its own lowest route, so the partner atoms can differ, as well as what the series changes. A route has a start and an end. Each is this route's own local minimum, with the reactants or the products side by side, and their lowest form can lie well under it. Against 10 measured activation energies of H₂'s reaction with dangling bonds and of the H's loss, with zero-point terms, HSE06 was 0.35 eV off on average (16% of their size). That missed our marks, but beat predicting no change between like cases. The others' mean misses were: HISS 0.36 eV (17%), r²SCAN 0.39 eV (18%). At the Si and Ge of a channel, its barriers counted from H₂ in the gas were on average 0.33 eV too low (21%), and its energies to free an H atom 0.48 eV too high (18%). Some of the measured barriers count from H₂ dissolved in the oxide, which could move that first error by 0.1 eV (6%) either way. Those are all in Si, SiGe, SiC or SiO₂, and no other material's, passivant's or step's energy was checked."}, {"for": ["H₂"], "about": "Plane-wave PAW DFT, with waves that fade out about a cutoff of 510 eV and end at 561, the one k-point (¼, ¼, ¼) and 0.01 eV of Gaussian smearing. A learned potential proposed each route, and r²SCAN and HSE06 each relaxed its ends and its elastic band, unless a member's note says otherwise. The other hybrids are single points on HSE06's path, and the other functionals on r²SCAN's. Each member has its own lowest route, so the partner atoms can differ, as well as what the series changes. A route has a start and an end. Each is this route's own local minimum, with the reactants or the products side by side, and their lowest form can lie well under it. A site alone was relaxed once from the clean stack's structure, with no search for lower forms. Against 10 measured activation energies of H₂'s reaction with dangling bonds and of the H's loss, with zero-point terms, HSE06 was 0.35 eV off on average (16% of their size). That missed our marks, but beat predicting no change between like cases. The others' mean misses were: HISS 0.36 eV (17%), r²SCAN 0.39 eV (18%). At the Si and Ge of a channel, its barriers counted from H₂ in the gas were on average 0.33 eV too low (21%), and its energies to free an H atom 0.48 eV too high (18%). Some of the measured barriers count from H₂ dissolved in the oxide, which could move that first error by 0.1 eV (6%) either way. Those are all in Si, SiGe, SiC or SiO₂, and no other material's, passivant's or step's energy was checked."}], "members": [{"member": "H that leaves", "note": "The step is H in the O vacancy → the vacancy + H on a nearby anion, in a cell of charge +1. In r²SCAN another route's end, with the products placed otherwise, lies 0.31 eV under this one's, so the barrier from there is that much higher.", "HSE06": 1.55, "HISS": 1.8, "r²SCAN": 1.49}, {"member": "H₂", "note": "The step is the O vacancy + H₂ → 2 H on its cations. The two paths differ in whether In22–O65 and In35–O65 change, so some of the functionals' spread may come from that.", "HSE06": 1.34, "HISS": 1.43, "r²SCAN": 1.19, "r²SCAN+rVV10": 1.19, "RPBE": 1.25}, {"member": "a proton that strips its H", "note": "The step is H in the O vacancy + H on a nearby anion → the vacancy + H₂, in a cell of charge +2. In r²SCAN the program warned that an end may lie above its minimum, which would make the barrier from it too low. In r²SCAN another route's start, with the reactants placed otherwise, lies 0.45 eV under this one's, so the barrier from there is that much higher. In r²SCAN another route's end, with the products placed otherwise, lies 0.36 eV under this one's, so the barrier from there is that much higher. The two paths differ in whether Zn52–O126, O97–Al187 and Zn52–O265 change, so some of the functionals' spread may come from that.", "HSE06": 1.27, "HISS": 1.45, "r²SCAN": 1.12}], "agreement": {"margin": 0.05, "all methods": {"on_each_member's_sign": {"agree": 3, "disagree": 0}, "on_each_pair's_order": {"agree": 2, "disagree": 0, "too_close_to_tell": 1}}, "HISS against HSE06": {"on_each_member's_sign": {"agree": 3, "disagree": 0}, "on_each_pair's_order": {"agree": 2, "disagree": 0, "too_close_to_tell": 1}, "mean_difference": 0.173, "mean_absolute_difference_as_percent_of_the_mean_size": 12.5, "mean_absolute_difference_in_changes_between_members_as_percent_of_their_mean_size": 57.1}, "r²SCAN against HSE06": {"on_each_member's_sign": {"agree": 3, "disagree": 0}, "on_each_pair's_order": {"agree": 3, "disagree": 0}, "mean_difference": -0.12, "mean_absolute_difference_as_percent_of_the_mean_size": 8.7, "mean_absolute_difference_in_changes_between_members_as_percent_of_their_mean_size": 32.1}}}, {"quantity": "the reverse barrier, in eV", "methods_and_checks": [{"for": ["H that leaves", "a proton that strips its H"], "about": "Plane-wave PAW DFT, with waves that fade out about a cutoff of 510 eV and end at 561, the one k-point (¼, ¼, ¼) and 0.01 eV of Gaussian smearing. A learned potential proposed each route, and r²SCAN and HSE06 each relaxed its ends and its elastic band, unless a member's note says otherwise. The other hybrids are single points on HSE06's path, and the other functionals on r²SCAN's. Each member has its own lowest route, so the partner atoms can differ, as well as what the series changes. A route has a start and an end. Each is this route's own local minimum, with the reactants or the products side by side, and their lowest form can lie well under it. Against 10 measured activation energies of H₂'s reaction with dangling bonds and of the H's loss, with zero-point terms, HSE06 was 0.35 eV off on average (16% of their size). That missed our marks, but beat predicting no change between like cases. The others' mean misses were: HISS 0.36 eV (17%), r²SCAN 0.39 eV (18%). At the Si and Ge of a channel, its barriers counted from H₂ in the gas were on average 0.33 eV too low (21%), and its energies to free an H atom 0.48 eV too high (18%). Some of the measured barriers count from H₂ dissolved in the oxide, which could move that first error by 0.1 eV (6%) either way. Those are all in Si, SiGe, SiC or SiO₂, and no other material's, passivant's or step's energy was checked."}, {"for": ["H₂"], "about": "Plane-wave PAW DFT, with waves that fade out about a cutoff of 510 eV and end at 561, the one k-point (¼, ¼, ¼) and 0.01 eV of Gaussian smearing. A learned potential proposed each route, and r²SCAN and HSE06 each relaxed its ends and its elastic band, unless a member's note says otherwise. The other hybrids are single points on HSE06's path, and the other functionals on r²SCAN's. Each member has its own lowest route, so the partner atoms can differ, as well as what the series changes. A route has a start and an end. Each is this route's own local minimum, with the reactants or the products side by side, and their lowest form can lie well under it. A site alone was relaxed once from the clean stack's structure, with no search for lower forms. Against 10 measured activation energies of H₂'s reaction with dangling bonds and of the H's loss, with zero-point terms, HSE06 was 0.35 eV off on average (16% of their size). That missed our marks, but beat predicting no change between like cases. The others' mean misses were: HISS 0.36 eV (17%), r²SCAN 0.39 eV (18%). At the Si and Ge of a channel, its barriers counted from H₂ in the gas were on average 0.33 eV too low (21%), and its energies to free an H atom 0.48 eV too high (18%). Some of the measured barriers count from H₂ dissolved in the oxide, which could move that first error by 0.1 eV (6%) either way. Those are all in Si, SiGe, SiC or SiO₂, and no other material's, passivant's or step's energy was checked."}], "members": [{"member": "H that leaves", "note": "The step is H in the O vacancy → the vacancy + H on a nearby anion, in a cell of charge +1. In r²SCAN another route's end, with the products placed otherwise, lies 0.31 eV under this one's, so the barrier from there is that much higher.", "HSE06": 0.98, "HISS": 1.06, "r²SCAN": 0.83}, {"member": "H₂", "note": "The step is the O vacancy + H₂ → 2 H on its cations. The two paths differ in whether In22–O65 and In35–O65 change, so some of the functionals' spread may come from that.", "HSE06": 0.98, "HISS": 1.09, "r²SCAN": 0.94, "r²SCAN+rVV10": 0.94, "RPBE": 0.92}, {"member": "a proton that strips its H", "note": "The step is H in the O vacancy + H on a nearby anion → the vacancy + H₂, in a cell of charge +2. In r²SCAN the program warned that an end may lie above its minimum, which would make the barrier from it too low. In r²SCAN another route's start, with the reactants placed otherwise, lies 0.45 eV under this one's, so the barrier from there is that much higher. In r²SCAN another route's end, with the products placed otherwise, lies 0.36 eV under this one's, so the barrier from there is that much higher. The two paths differ in whether Zn52–O126, O97–Al187 and Zn52–O265 change, so some of the functionals' spread may come from that.", "HSE06": 0.22, "HISS": 0.31, "r²SCAN": 0.08}], "agreement": {"margin": 0.05, "all methods": {"on_each_member's_sign": {"agree": 3, "disagree": 0}, "on_each_pair's_order": {"agree": 2, "disagree": 0, "too_close_to_tell": 1}}, "HISS against HSE06": {"on_each_member's_sign": {"agree": 3, "disagree": 0}, "on_each_pair's_order": {"agree": 2, "disagree": 0, "too_close_to_tell": 1}, "mean_difference": 0.0933, "mean_absolute_difference_as_percent_of_the_mean_size": 12.8, "mean_absolute_difference_in_changes_between_members_as_percent_of_their_mean_size": 3.9}, "r²SCAN against HSE06": {"on_each_member's_sign": {"agree": 3, "disagree": 0}, "on_each_pair's_order": {"agree": 2, "disagree": 0, "too_close_to_tell": 1}, "mean_difference": -0.11, "mean_absolute_difference_as_percent_of_the_mean_size": 15.1, "mean_absolute_difference_in_changes_between_members_as_percent_of_their_mean_size": 14.5}}}, {"quantity": "the reaction energy, in eV", "methods_and_checks": [{"for": ["H that leaves", "a proton that strips its H"], "about": "Plane-wave PAW DFT, with waves that fade out about a cutoff of 510 eV and end at 561, the one k-point (¼, ¼, ¼) and 0.01 eV of Gaussian smearing. A learned potential proposed each route, and r²SCAN and HSE06 each relaxed its ends and its elastic band, unless a member's note says otherwise. The other hybrids are single points on HSE06's path, and the other functionals on r²SCAN's. Each member has its own lowest route, so the partner atoms can differ, as well as what the series changes. A route has a start and an end. Each is this route's own local minimum, with the reactants or the products side by side, and their lowest form can lie well under it. Against 10 measured activation energies of H₂'s reaction with dangling bonds and of the H's loss, with zero-point terms, HSE06 was 0.35 eV off on average (16% of their size). That missed our marks, but beat predicting no change between like cases. The others' mean misses were: HISS 0.36 eV (17%), r²SCAN 0.39 eV (18%). At the Si and Ge of a channel, its barriers counted from H₂ in the gas were on average 0.33 eV too low (21%), and its energies to free an H atom 0.48 eV too high (18%). Some of the measured barriers count from H₂ dissolved in the oxide, which could move that first error by 0.1 eV (6%) either way. Those are all in Si, SiGe, SiC or SiO₂, and no other material's, passivant's or step's energy was checked."}, {"for": ["H₂"], "about": "Plane-wave PAW DFT, with waves that fade out about a cutoff of 510 eV and end at 561, the one k-point (¼, ¼, ¼) and 0.01 eV of Gaussian smearing. A learned potential proposed each route, and r²SCAN and HSE06 each relaxed its ends and its elastic band, unless a member's note says otherwise. The other hybrids are single points on HSE06's path, and the other functionals on r²SCAN's. Each member has its own lowest route, so the partner atoms can differ, as well as what the series changes. A route has a start and an end. Each is this route's own local minimum, with the reactants or the products side by side, and their lowest form can lie well under it. A site alone was relaxed once from the clean stack's structure, with no search for lower forms. Against 10 measured activation energies of H₂'s reaction with dangling bonds and of the H's loss, with zero-point terms, HSE06 was 0.35 eV off on average (16% of their size). That missed our marks, but beat predicting no change between like cases. The others' mean misses were: HISS 0.36 eV (17%), r²SCAN 0.39 eV (18%). At the Si and Ge of a channel, its barriers counted from H₂ in the gas were on average 0.33 eV too low (21%), and its energies to free an H atom 0.48 eV too high (18%). Some of the measured barriers count from H₂ dissolved in the oxide, which could move that first error by 0.1 eV (6%) either way. Those are all in Si, SiGe, SiC or SiO₂, and no other material's, passivant's or step's energy was checked."}], "members": [{"member": "H that leaves", "note": "The step is H in the O vacancy → the vacancy + H on a nearby anion, in a cell of charge +1. In r²SCAN another route's end, with the products placed otherwise, lies 0.31 eV under this one's, so the barrier from there is that much higher.", "HSE06": 0.57, "HISS": 0.74, "r²SCAN": 0.66}, {"member": "H₂", "note": "The step is the O vacancy + H₂ → 2 H on its cations. The two paths differ in whether In22–O65 and In35–O65 change, so some of the functionals' spread may come from that.", "HSE06": 0.35, "HISS": 0.34, "r²SCAN": 0.25, "r²SCAN+rVV10": 0.25, "RPBE": 0.33}, {"member": "a proton that strips its H", "note": "The step is H in the O vacancy + H on a nearby anion → the vacancy + H₂, in a cell of charge +2. In r²SCAN the program warned that an end may lie above its minimum, which would make the barrier from it too low. In r²SCAN another route's start, with the reactants placed otherwise, lies 0.45 eV under this one's, so the barrier from there is that much higher. In r²SCAN another route's end, with the products placed otherwise, lies 0.36 eV under this one's, so the barrier from there is that much higher. The two paths differ in whether Zn52–O126, O97–Al187 and Zn52–O265 change, so some of the functionals' spread may come from that.", "HSE06": 1.04, "HISS": 1.13, "r²SCAN": 1.04}], "agreement": {"margin": 0.05, "all methods": {"on_each_member's_sign": {"agree": 3, "disagree": 0}, "on_each_pair's_order": {"agree": 3, "disagree": 0}}, "HISS against HSE06": {"on_each_member's_sign": {"agree": 3, "disagree": 0}, "on_each_pair's_order": {"agree": 3, "disagree": 0}, "mean_difference": 0.0833, "mean_absolute_difference_as_percent_of_the_mean_size": 13.8, "mean_absolute_difference_in_changes_between_members_as_percent_of_their_mean_size": 26.1}, "r²SCAN against HSE06": {"on_each_member's_sign": {"agree": 3, "disagree": 0}, "on_each_pair's_order": {"agree": 3, "disagree": 0}, "mean_difference": -0.00333, "mean_absolute_difference_as_percent_of_the_mean_size": 9.7, "mean_absolute_difference_in_changes_between_members_as_percent_of_their_mean_size": 27.5}}}]}